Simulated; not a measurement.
{"formula": "LaAlO3", "space_group": "Cmcm", "property": "phonon spectrum", "method": {"name": "harmonic phonons by finite displacements in r²SCAN", "program": "The DFT code for the forces and phonopy 4.13 for the interpolation, with our own scripts for the force constants and sums", "known_error": "In our tests of r²SCAN on insulators without moments, the highest optical frequency at Γ, without any longitudinal shift, was typically 1.3% from the measured one (91 crystals) and the entropy at 298 K 1.2% (62), with nine in ten within about 6 and 4%, but one soft polar mode was 30% too low."}, "notes": ["The force constants are from frozen waves at 6 distinct wavevectors, on a superlattice that is at least 14 Å across.", "The LO–TO splitting is from Born charges and ε∞ found by perturbation theory with r²SCAN.", "The sums over the modes are given whether or not the crystal survives to each temperature, and leave out anharmonicity and thermal expansion.", "An instability between the calculated wavevectors could be missed, as could a weak one to a uniform strain.", "The Debye temperature is that of a Debye spectrum with the same mean frequency, and can lie far from the usual one, which rests on the sound waves.", "The dispersion's lines are in the reciprocal axes of the conventional cell, and run from Γ up to the wave that doubles the primitive cell. A point with * is interpolated, which is least sure for the lowest branches, and can make a real mode imaginary. At ζ = 0 the longitudinal modes have their shift for that direction.", "Wavevectors q are in the reciprocal axes of the conventional cell.", "The remaining notes are on the crystal's structure and ground state.", "The gap in r²SCAN is typically 20 to 30% too narrow, by our tests."], "values": {"has_imaginary_modes": false, "highest_frequency_cm-1": 909, "optical_frequencies_at_gamma_cm-1": [82, 84, 108, 109, 112, 113, 125, 126, 126, 135, 138, 140, 149, 151, 151, 162, 163, 170, 175, 177, 186, 187, 190, 194, 194, 215, 220, 228, 232, 241, 242, 248, 255, 256, 256, 264, 282, 286, 288, 288, 296, 311, 313, 318, 322, 329, 333, 349, 349, 353, 369, 388, 391, 417, 419, 431, 440, 447, 449, 491, 494, 495, 507, 508, 523, 612, 612, 616, 616, 683, 708, 711, 735, 757, 764, 779, 802, 806, 807, 810, 823, 824, 826, 827, 829, 831, 909], "frequencies_at_zone_boundary_cm-1": {"q = (0, 0, 1/2)": [59, 59, 61, 61, 108, 108, 111, 111, 112, 112, 122, 122, 130, 130, 141, 141, 148, 148, 157, 157, 169, 169, 178, 178, 192, 192, 200, 200, 212, 212, 237, 237, 254, 254, 257, 257, 260, 260, 287, 287, 297, 297, 306, 306, 315, 315, 323, 323, 335, 335, 342, 342, 361, 361, 368, 368, 416, 416, 448, 448, 477, 477, 481, 481, 492, 492, 521, 521, 614, 614, 615, 615, 697, 697, 723, 723, 757, 757, 799, 799, 806, 806, 825, 825, 826, 826, 830, 830, 907, 907], "q = (1, 0, 0)": [74, 79, 83, 87, 90, 94, 99, 101, 107, 110, 110, 119, 130, 135, 139, 145, 145, 147, 159, 176, 182, 184, 184, 189, 190, 192, 198, 201, 204, 212, 215, 232, 235, 240, 240, 245, 250, 269, 270, 271, 277, 287, 303, 304, 315, 335, 338, 341, 345, 355, 373, 379, 379, 380, 393, 398, 400, 401, 426, 439, 440, 453, 463, 489, 492, 502, 506, 555, 600, 616, 627, 628, 686, 700, 711, 746, 756, 779, 789, 807, 807, 809, 812, 824, 827, 829, 836, 837, 856, 872], "q = (1/2, 1/2, 0)": [76, 85, 86, 88, 94, 96, 99, 105, 109, 110, 116, 123, 127, 130, 134, 135, 140, 152, 160, 164, 181, 182, 187, 187, 196, 198, 202, 209, 211, 215, 224, 228, 236, 238, 240, 249, 251, 252, 263, 266, 287, 288, 290, 311, 312, 328, 339, 348, 358, 358, 365, 369, 383, 389, 390, 393, 397, 400, 427, 441, 445, 448, 456, 479, 503, 505, 528, 536, 609, 616, 623, 628, 678, 705, 720, 741, 764, 775, 785, 800, 807, 807, 814, 814, 829, 832, 840, 850, 857, 861], "q = (1/2, 1/2, 1/2)": [77, 77, 82, 82, 94, 94, 103, 103, 108, 108, 114, 114, 135, 135, 138, 138, 156, 156, 158, 158, 180, 180, 186, 186, 200, 200, 208, 208, 216, 216, 228, 228, 236, 236, 239, 239, 247, 247, 261, 261, 284, 284, 308, 308, 329, 329, 335, 335, 343, 343, 371, 371, 387, 387, 394, 394, 397, 397, 432, 432, 452, 452, 471, 471, 504, 504, 528, 528, 618, 618, 624, 624, 692, 692, 721, 721, 758, 758, 802, 802, 807, 807, 829, 829, 832, 832, 842, 842, 856, 856], "q = (1, 0, 1/2)": [79, 79, 87, 87, 98, 98, 98, 98, 106, 106, 116, 116, 136, 136, 146, 146, 146, 146, 158, 158, 181, 181, 184, 184, 201, 201, 203, 203, 213, 213, 220, 220, 233, 233, 238, 238, 245, 245, 270, 270, 283, 283, 322, 322, 323, 323, 333, 333, 366, 366, 370, 370, 375, 375, 389, 389, 396, 396, 430, 430, 451, 451, 470, 470, 504, 504, 534, 534, 615, 615, 622, 622, 695, 695, 714, 714, 764, 764, 807, 807, 807, 807, 827, 827, 831, 831, 832, 832, 862, 862]}, "dispersion_cm-1": {"(ζ, 0, 0)": {"ζ = 0": [0, 0, 0, 82, 84, 108, 109, 112, 113, 126, 126, 134, 135, 138, 140, 149, 151, 151, 163, 170, 174, 175, 177, 186, 190, 194, 194, 215, 220, 228, 231, 232, 241, 242, 248, 255, 256, 258, 264, 282, 286, 288, 288, 296, 311, 313, 319, 329, 333, 349, 349, 353, 369, 379, 388, 408, 417, 431, 437, 440, 447, 449, 491, 494, 495, 507, 508, 523, 612, 612, 617, 645, 683, 708, 711, 757, 764, 774, 779, 802, 806, 807, 810, 823, 824, 826, 827, 831, 857, 909], "ζ = 1/2*": [41, 49, 74, 84, 92, 105, 107, 110, 114, 115, 116, 118, 123, 133, 144, 147, 149, 150, 161, 163, 181, 182, 183, 190, 190, 191, 195, 206, 215, 218, 220, 231, 232, 245, 247, 248, 250, 269, 269, 270, 278, 289, 296, 310, 311, 316, 333, 335, 348, 349, 362, 372, 374, 375, 386, 404, 405, 423, 433, 437, 443, 451, 480, 493, 496, 499, 499, 544, 607, 614, 620, 639, 684, 706, 709, 753, 755, 779, 783, 807, 807, 807, 810, 823, 825, 827, 833, 833, 857, 892], "ζ = 1": [74, 79, 83, 87, 90, 94, 99, 101, 107, 110, 110, 119, 130, 135, 139, 145, 145, 147, 159, 176, 182, 184, 184, 189, 190, 192, 198, 201, 204, 212, 215, 232, 235, 240, 240, 245, 250, 269, 270, 271, 277, 287, 303, 304, 315, 335, 338, 341, 345, 355, 373, 379, 379, 380, 393, 398, 400, 401, 426, 439, 440, 453, 463, 489, 492, 502, 506, 555, 600, 616, 627, 628, 686, 700, 711, 746, 756, 779, 789, 807, 807, 809, 812, 824, 827, 829, 836, 837, 856, 872]}, "(0, ζ, 0)": {"ζ = 0": [0, 0, 0, 82, 84, 108, 109, 112, 113, 125, 126, 126, 135, 138, 149, 151, 151, 152, 162, 163, 170, 176, 186, 187, 190, 194, 194, 215, 216, 220, 228, 241, 242, 246, 248, 255, 256, 256, 264, 282, 286, 288, 291, 296, 311, 313, 319, 322, 333, 349, 349, 353, 369, 388, 391, 417, 417, 419, 431, 440, 449, 449, 491, 494, 495, 507, 508, 523, 612, 616, 617, 635, 708, 711, 726, 735, 759, 764, 779, 802, 806, 807, 810, 823, 826, 827, 829, 831, 855, 909], "ζ = 1/2*": [66, 80, 83, 84, 99, 100, 101, 107, 107, 110, 112, 121, 127, 130, 135, 137, 142, 156, 165, 168, 179, 181, 185, 188, 197, 202, 202, 203, 213, 215, 229, 231, 232, 233, 245, 245, 251, 252, 253, 277, 283, 286, 295, 311, 314, 333, 339, 341, 353, 356, 366, 378, 381, 387, 388, 393, 396, 399, 426, 440, 444, 448, 453, 487, 504, 505, 519, 541, 612, 613, 625, 626, 679, 705, 722, 744, 754, 781, 785, 800, 806, 807, 813, 816, 832, 836, 837, 848, 852, 866], "ζ = 1": [74, 79, 83, 87, 90, 94, 99, 101, 107, 110, 110, 119, 130, 135, 139, 145, 145, 147, 159, 176, 182, 184, 184, 189, 190, 192, 198, 201, 204, 212, 215, 232, 235, 240, 240, 245, 250, 269, 270, 271, 277, 287, 303, 304, 315, 335, 338, 341, 345, 355, 373, 379, 379, 380, 393, 398, 400, 401, 426, 439, 440, 453, 463, 489, 492, 502, 506, 555, 600, 616, 627, 628, 686, 700, 711, 746, 756, 779, 789, 807, 807, 809, 812, 824, 827, 829, 836, 837, 856, 872]}, "(0, 0, ζ)": {"ζ = 0": [0, 0, 0, 82, 84, 108, 109, 112, 113, 125, 126, 126, 135, 138, 140, 149, 151, 152, 162, 163, 170, 175, 177, 186, 187, 191, 194, 194, 220, 228, 232, 241, 242, 248, 255, 255, 256, 264, 282, 286, 288, 288, 296, 311, 313, 318, 322, 325, 329, 333, 349, 349, 353, 369, 388, 391, 417, 419, 431, 440, 447, 449, 491, 494, 507, 508, 520, 523, 612, 612, 616, 617, 683, 708, 711, 735, 757, 764, 792, 802, 806, 807, 823, 824, 826, 827, 829, 831, 904, 909], "ζ = 1/4*": [32, 33, 56, 77, 78, 110, 110, 112, 114, 123, 124, 128, 133, 140, 141, 148, 149, 153, 157, 157, 164, 170, 175, 182, 187, 191, 199, 201, 219, 224, 229, 235, 250, 253, 256, 256, 257, 264, 280, 288, 295, 295, 299, 304, 315, 317, 321, 325, 330, 331, 348, 350, 357, 366, 371, 381, 416, 416, 446, 447, 452, 456, 491, 493, 499, 501, 520, 522, 613, 613, 615, 616, 687, 705, 715, 731, 756, 760, 795, 802, 806, 807, 824, 824, 826, 827, 829, 830, 905, 909], "ζ = 1/2": [59, 59, 61, 61, 108, 108, 111, 111, 112, 112, 122, 122, 130, 130, 141, 141, 148, 148, 157, 157, 169, 169, 178, 178, 192, 192, 200, 200, 212, 212, 237, 237, 254, 254, 257, 257, 260, 260, 287, 287, 297, 297, 306, 306, 315, 315, 323, 323, 335, 335, 342, 342, 361, 361, 368, 368, 416, 416, 448, 448, 477, 477, 481, 481, 492, 492, 521, 521, 614, 614, 615, 615, 697, 697, 723, 723, 757, 757, 799, 799, 806, 806, 825, 825, 826, 826, 830, 830, 907, 907]}}, "density_of_states": {"bin_width_cm-1": 50, "percent_of_modes": [0, 6, 13, 10, 11, 7, 7, 9, 5, 4, 4, 0, 4, 1, 3, 3, 10, 2, 0]}, "mean_frequency_cm-1": 384, "mean_frequency_by_element_cm-1": {"La": 134, "Al": 490, "O": 432}, "debye_temperature_of_the_mean_frequency_K": 737, "widest_gap_cm-1": 45, "branch_groups": [{"branches": 68, "range_cm-1": [0, 555], "kinetic_energy_percent": {"O": 58, "La": 26, "Al": 16}}, {"branches": 4, "range_cm-1": [600, 645], "kinetic_energy_percent": {"Al": 56, "O": 43}}, {"branches": 18, "range_cm-1": [678, 909], "kinetic_energy_percent": {"O": 71, "Al": 29}}], "zero_point_energy_meV_per_atom": 71.4, "vibrational_free_energy_meV_per_atom": {"50 K": 71, "100 K": 70, "200 K": 61, "298 K": 44, "600 K": -41, "1000 K": -208}, "vibrational_entropy_J_per_K_mol_atoms": {"50 K": 1.2, "100 K": 4.9, "200 K": 12.7, "298 K": 19.3, "600 K": 33.9, "1000 K": 45.9}, "isochoric_heat_capacity_J_per_K_mol_atoms": {"50 K": 2.9, "100 K": 8.0, "200 K": 14.7, "298 K": 18.4, "600 K": 22.8, "1000 K": 24.1}, "isochoric_specific_heat_at_298_K_J_per_g_K": 0.431, "mean_on_site_force_constant_N_per_m": {"La": 185, "Al": 476, "O": 226}, "rms_displacement_along_one_axis_at_298_K_Å": {"La": 0.07, "Al": 0.068, "O": 0.086}, "rms_displacement_along_one_axis_at_0_K_Å": {"La": 0.033, "Al": 0.043, "O": 0.058}, "rms_displacement_by_axis_at_298_K_Å": {"La": {"a": 0.071, "b": 0.07, "c": 0.069}, "Al": {"a": 0.072, "b": 0.071, "c": 0.062}, "O": {"a": 0.089, "b": 0.088, "c": 0.081}}}, "measured": ["Measured on La2Al2O6 (R-3c): heat capacity 18.529 J/(K·mol of atoms) (298 K).", "Measured on La2Al2O6 (R-3c): heat capacity 185.29 J/(mol K), or 18.529 J/(K·mol of atoms) (298 K).", "Measured on La2Al2O6 (R-3c): heat capacity 185.29 J/(mol K) (298 K)."], "structure": {"cell": {"a": 12.304, "b": 7.095, "c": 10.177}, "sites": [["La", "4a", 0, 0, 0], ["La", "8e", 0.3292, 0, 0], ["Al", "4c", 0, 0.406, 0.25], ["Al", "8g", 0.1289, 0.7944, 0.25], ["O", "4c", 0, 0.9042, 0.25], ["O", "8f", 0, 0.3118, 0.0911], ["O", "8g", 0.1191, 0.5458, 0.25], ["O", "16h", 0.1773, 0.1565, 0.5936]], "relaxed_in": "r²SCAN", "starting_structure": "a calculated one from the Alexandria database"}, "ground_state": {"method": "r²SCAN", "program": "dft", "energy_above_hull_meV_per_atom": 50, "magnetic_order": "none"}, "notes_on_the_results": {"notes": ["The optical frequencies at Γ are without the shift of the longitudinal modes, which takes none above the highest.", "The zone's boundary is listed only where a wave doubles the cell. The softest mode there has 79% of its kinetic energy on La and 14% on O, and moves the atoms mostly along a. La moves furthest.", "The remaining notes are on the crystal's structure and ground state.", "The crystal lies 50 meV per atom above another structure of this formula, a measured one (COD 1521190) in space group R-3c."]}, "run_times": {"this_property": ["r²SCAN single point (30 atoms, 32 k-points): 26 s on 4 vCPUs (AMD EPYC).", "r²SCAN single point, 121 runs: from 10 s (30 atoms, 32 k-points) to 36 s (60 atoms, 16 k-points) on 16 vCPUs (AMD EPYC), summing to 47 min.", "r²SCAN DFPT permittivity and Born charges with their ground state (30 atoms, 24 k-points, further k-points of its own for the field's response): 21 s on 16 vCPUs (AMD EPYC).", "phonopy, phonon spectrum and thermal properties from given force constants (30 atoms): 9 s on 4 vCPUs (AMD EPYC).", "phonopy, phonon density of states from given force constants (30 atoms): 5 s on 4 vCPUs (AMD EPYC).", "phonopy, phonon dispersion from given force constants (30 atoms): 2 s on 4 vCPUs (AMD EPYC).", "Together these used 13 vCPU-hours."]}}